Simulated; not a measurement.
{"formula": "C14H19N2O2", "space_group": "Cc", "property": "Bader charges", "method": {"name": "r²SCAN+rVV10, with Bader's analysis of the density", "program": "our DFT code", "known_error": "In our tests on over 100 crystals, our DFT code's and VASP's mean charges of an element differed by 0.01 e in the median, and by about 0.3 e at most, in perchlorates, where our DFT code's match a calculation with all the electrons."}, "notes": ["Sites are numbered by element in the order of the structure's list, and are given only where an element's atoms differ by 0.05 e or more.", "A Bader charge is not an oxidation state: in a salt it's usually smaller, and in an alloy it also counts how the atoms share the space.", "Our own script averages the atoms' charges, and gives any maximum of the density on a bond between two like atoms of a non-metal or metalloid to those atoms.", "The remaining notes are on the crystal's structure and ground state.", "r²SCAN+rVV10 can choose the wrong magnetic order, or give one to a crystal that really has none."], "caution": "The crystal's structure or ground state is in some doubt; see the notes after the results.", "structure": {"cell": {"a": 13.946, "b": 8.459, "c": 10.971, "beta": 89.45}, "sites": [["C", "4a", 0, 0.0439, 0], ["C", "4a", 0.0069, 0.3261, 0.3606], ["C", "4a", 0.0486, 0.0552, 0.4008], ["C", "4a", 0.0799, 0.4205, 0.5583], ["C", "4a", 0.0962, 0.3391, 0.4357], ["C", "4a", 0.1019, 0.0501, 0.8095], ["C", "4a", 0.1801, 0.4145, 0.3663], ["C", "4a", 0.2791, 0.2653, 0.068], ["C", "4a", 0.339, 0.1852, 0.1637], ["C", "4a", 0.35, 0.2442, 0.7197], ["C", "4a", 0.3778, 0.0861, 0.7356], ["C", "4a", 0.4007, 0.3664, 0.7729], ["C", "4a", 0.4557, 0.0497, 0.8103], ["C", "4a", 0.4809, 0.3306, 0.8416], ["H", "4a", 0.0232, 0.3619, 0.6101], ["H", "4a", 0.0526, 0.1169, 0.0471], ["H", "4a", 0.0517, 0.1338, 0.7694], ["H", "4a", 0.0597, 0.4561, 0.0443], ["H", "4a", 0.1341, 0.0201, 0.2365], ["H", "4a", 0.1456, 0.417, 0.6116], ["H", "4a", 0.1588, 0.1149, 0.8556], ["H", "4a", 0.1674, 0.4589, 0.855], ["H", "4a", 0.1886, 0.3611, 0.2764], ["H", "4a", 0.2464, 0.3977, 0.4167], ["H", "4a", 0.2784, 0.3921, 0.0844], ["H", "4a", 0.2059, 0.2194, 0.0666], ["H", "4a", 0.2764, 0.0192, 0.6123], ["H", "4a", 0.289, 0.2686, 0.6618], ["H", "4a", 0.311, 0.2435, -0.0219], ["H", "4a", 0.3799, 0.4885, 0.7584], ["H", "4a", 0.4471, 0.3781, 0.4584], ["H", "4a", 0.4643, 0.4685, 0.0671], ["H", "4a", 0.4761, 0.0721, 0.3244], ["O", "4a", 0.1911, 0.1244, 0.513], ["O", "4a", 0.3958, 0.2584, 0.2275], ["N", "4a", 0.117, 0.1686, 0.4564], ["N", "4a", 0.3264, 0.0263, 0.1693]], "relaxed_in": "r²SCAN+rVV10", "starting_structure": "a measured one from the Crystallography Open Database"}, "values": {"mean_charges_e": {"C": 0.16, "H": 0.07, "O": -0.92, "N": -0.83}, "charges_of_unlike_sites_e": {"C1": -0.02, "C2": -0.05, "C3": 0.35, "C4": -0.02, "C5": 0.35, "C6": -0.03, "C7": -0.02, "C8": -0.06, "C9": 1.52, "C10": -0.04, "C11": 0.38, "C12": -0.04, "C13": -0.01, "C14": -0.05, "H1": 0.05, "H2": 0.01, "H3": 0.06, "H4": 0.02, "H5": 0.01, "H6": 0.01, "H7": 0.02, "H8": 0.02, "H9": 0.01, "H10": 0.04, "H11": 0.04, "H12": 0.03, "H13": 0.49, "H14": 0.07, "H15": 0.07, "H16": 0.11, "H17": 0.04, "H18": 0.04, "H19": 0.1, "O1": -0.6, "O2": -1.25, "N1": -0.31, "N2": -1.35}, "mean_basin_volumes_Å3": {"C": 9.3, "H": 6.7, "O": 16.8, "N": 11.3}}, "ground_state": {"method": "r²SCAN+rVV10", "program": "our DFT code", "energy_above_hull_meV_per_atom": 173, "magnetic_order": "ferromagnetic", "kind_of_order_is_decided_in_this_method": false}, "notes_on_the_results": {"notes": ["The basins leave out 3% of the cell, where the density is under 0.001 electrons per bohr³.", "The remaining notes are on the crystal's structure and ground state.", "Its volume ends 8% smaller than in the measured structure from which it began. The calculation leaves out thermal and zero-point expansion.", "The magnetic order is undecided, since the lowest states are too close to rank with confidence.", "The gap depends on the order: in r²SCAN+rVV10 and on the same k-points, another state, with opposed spins and no net moment, has a gap that is 0.06 eV wider.", "Where a spin is spread over several atoms, as here, the gap in r²SCAN+rVV10 was typically about half of HSE06's in our tests."]}, "run_times": {"this_property": ["Our DFT code, r²SCAN+rVV10 single point with Bader charges (74 atoms, 60 k-points, spin-polarised): 2.0 min on 16 vCPUs (AMD EPYC)."]}}